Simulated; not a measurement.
{"formula": "SrAg3Ga9", "space_group": "C2/m", "property": "optical response and colour of a metal", "method": {"name": "r²SCAN", "program": "dft", "known_error": "In our tests on 21 metals, its reflectance near 633 nm missed the measured one by 4 percentage points in the median, but by 19 to 28 in copper, TiN and AuAl₂, and in an earlier test by 38 in VN."}, "notes": ["The spectrum is that of independent particles, without local fields or spin–orbit coupling. The free electrons' damping isn't calculated, but taken as 0.1 eV. The transitions between bands are smeared by 0.1 eV, and their lifetimes, which would smooth peaks and dips, are left out.", "A reflectance is a flat surface's at normal incidence, and the colour is that of its mirror reflection in daylight. They and ε are means over polarisations. The film is free-standing and has that mean ε, and the sunlight is AM1.5G. The sphere is far smaller than the wavelength, and a value for a range is a mean over photon energy.", "r²SCAN puts the filled d bands of Ag too high, so any transitions from them begin too low, in a true metal by some tenths of an eV.", "The lowest plasmon is taken as the first energy at which ε₁ rises through zero with an ε₂ under 2, or under 5 if that zero is sharp. The strongest peak of energy loss can lie far higher. Over 8 eV ε₁ often grazes zero, so the plasmon can be many eV wide, and another zero could have counted. Its energy hasn't been tested against measurement."], "structure": {"cell": {"a": 5.767, "b": 13.128, "c": 7.047, "beta": 113.17}, "sites": [["Sr", "2a", 0, 0, 0], ["Ag", "2d", 0, 0.5, 0.5], ["Ag", "4e", 0.25, 0.25, 0], ["Ga", "2c", 0, 0, 0.5], ["Ga", "8j", 0.1096, 0.3923, 0.2173], ["Ga", "8j", 0.1802, 0.1793, 0.3551]], "relaxed_in": "r²SCAN", "starting_structure": "a calculated one from the Alexandria database"}, "values": {"unscreened_plasma_energy_of_free_electrons_eV": 5.74, "least_unscreened_plasma_energy_over_polarisations_eV": 4.67, "polarisation_of_plasmon_and_onset": "in the direction in which the crystal conducts best", "lowest_plasmon_eV": 13.09, "interband_onset_eV": null, "reflectance_percent": {"450 nm": 75, "550 nm": 76, "633 nm": 77, "650 nm": 77}, "permittivity_at_633_nm": {"ε1": -25, "ε2": 27}, "interband_ε2": {"0.5 eV": 152, "0.75 eV": 111, "1 eV": 70, "1.25 eV": 51, "1.5 eV": 41, "2 eV": 25, "3 eV": 13, "5 eV": 3.0}, "plasmonic_quality_−ε1/ε2_at_633_nm": 0.92, "colour_CIELAB": {"L*": 90, "a*": 0, "b*": 1, "C*": 1}, "sunlight_absorbed_by_an_opaque_piece_percent": 21, "daylight_through_a_10_nm_film_percent": 14, "width_of_hyperbolic_range_eV": 0.0, "absorption_of_a_small_sphere_in_water_um2_per_um3": {"400 to 700 nm": 8.5, "700 to 1350 nm": 2.1}, "mean_interband_ε2_from_800_to_2500_nm": 80}, "ground_state": {"method": "r²SCAN", "program": "dft", "energy_above_hull_meV_per_atom": 114, "magnetic_order": "none"}, "notes_on_the_results": {"notes": ["The free electrons' plasma energy is 5.74 eV (6.5 along b, 5.9 at 7° from a and 4.7 nearly perpendicular to the ab plane). The plasmon is given for light polarised in the direction in which the crystal conducts best. With the transitions between bands, the lowest plasmon lies at 13.09 eV, where that polarisation's ε₁ rises through zero and ε₂, with the free electrons' part, is 0.46.", "For light polarised in the direction in which the crystal conducts best, the ε₂ of the transitions between bands is already over 1 at 0.3 eV, the lowest energy that is looked at, so no onset is given. A clear window, in which it stays under 1 just above the plasmon, is looked for only where the plasmon lies under 5 eV.", "At 633 nm, by axis, ε is −33 + 24i along b, −25 + 29i at 53° from a and −16 + 27i at 30° from c. Depending on the polarisation, the reflectance runs from 71 to 82%, a contrast of 11 points.", "The absorption of a small sphere of it in water has no strong, clear peak between 0.5 and 5 eV, but rises to 126 μm² per μm³ by 5 eV. The sphere's plasmon needs ε₁ near −3.5 and a small ε₂."]}, "run_times": {"this_property": ["r²SCAN single point with independent-particle optics (13 atoms, 288 k-points, 171 bands, k·p interpolation between the k-points): 2.0 min on 16 vCPUs (Intel Xeon)."]}}